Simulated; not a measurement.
{"formula": "LaGaTeO6", "space_group": "P-31c", "property": "infrared spectrum", "method": {"name": "r²SCAN, from the harmonic vibrations at Γ and the Born charges", "program": "dft", "known_error": "In our tests of r²SCAN on 200 measured infrared and Raman lines of 41 crystals, half of the frequencies were within 1.6% and nine in ten within 7%, soft ones worst, but no intensity was compared with a measurement."}, "notes": ["By symmetry, the optical modes are 3A1g + 8Eg, seen in Raman spectra alone; 5A2u + 9Eu, seen in infrared spectra alone; and 4A1u + 5A2g, seen in neither.", "Only a few kinds of bond are examined in naming a mode's motion, so it may also stretch others.", "The lines are at their harmonic, transverse frequencies. Stability away from Γ wasn't calculated. Intensities are areas, averaged over directions and for a mole of the formula as it's written. A relative one has the largest as 100, and is null where symmetry forbids the line. Brackets give the direction of the field that is absorbed. Only the main shares of the kinetic energy are given.", "The values leave out spin–orbit coupling.", "The remaining notes are on the crystal's structure and ground state.", "The gap in r²SCAN is typically 20 to 30% too narrow, by our tests."], "structure": {"cell": {"a": 5.154, "c": 10.475}, "sites": [["La", "2b", 0, 0, 0], ["Ga", "2c", "1/3", "2/3", 0.25], ["Te", "2d", "2/3", "1/3", 0.25], ["O", "12i", 0.0083, 0.3773, 0.646]], "relaxed_in": "r²SCAN", "starting_structure": "a calculated one from the Alexandria database"}, "values": {"infrared_active_lines": 14, "strongest_line_cm-1": 496, "its_intensity_km_per_mol": 1768, "total_intensity_km_per_mol": 6740, "highest_polar_longitudinal_frequency_cm-1": 739, "lines": [{"frequency_cm-1": 83, "symmetry": "Eg", "relative_intensity": null, "raman_active": true, "kinetic_energy": "Te 43%, O 33%, Ga 24%"}, {"frequency_cm-1": 93, "symmetry": "Eu (⊥ c)", "relative_intensity": 0, "raman_active": false, "kinetic_energy": "La 98%"}, {"frequency_cm-1": 118, "symmetry": "Eu (⊥ c)", "relative_intensity": 22, "raman_active": false, "kinetic_energy": "La 66%"}, {"frequency_cm-1": 127, "symmetry": "A2g", "relative_intensity": null, "raman_active": false, "kinetic_energy": "Te 39%, O 35%, Ga 26%"}, {"frequency_cm-1": 135, "symmetry": "A2u (∥ c)", "relative_intensity": 15, "raman_active": false, "kinetic_energy": "La 55%, O 34%"}, {"frequency_cm-1": 161, "symmetry": "A2g", "relative_intensity": null, "raman_active": false, "kinetic_energy": "Ga 61%, Te 35%"}, {"frequency_cm-1": 165, "symmetry": "A2u (∥ c)", "relative_intensity": 0, "raman_active": false, "kinetic_energy": "Ga 68%, Te 27%"}, {"frequency_cm-1": 188, "symmetry": "A1u", "relative_intensity": null, "raman_active": false, "kinetic_energy": "La 97%"}, {"frequency_cm-1": 199, "symmetry": "Eu (⊥ c)", "relative_intensity": 0, "raman_active": false, "kinetic_energy": "O 95%"}, {"frequency_cm-1": 224, "symmetry": "Eg", "relative_intensity": null, "raman_active": true, "kinetic_energy": "O 93%"}, {"frequency_cm-1": 285, "symmetry": "Eu (⊥ c)", "relative_intensity": 47, "raman_active": false, "kinetic_energy": "O 54%, Ga 46%"}, {"frequency_cm-1": 289, "symmetry": "A2u (∥ c)", "relative_intensity": 9, "raman_active": false, "kinetic_energy": "O 80%"}, {"frequency_cm-1": 295, "symmetry": "Eg", "relative_intensity": null, "raman_active": true, "kinetic_energy": "Ga 54%, O 44%"}, {"frequency_cm-1": 311, "symmetry": "A1u", "relative_intensity": null, "raman_active": false, "kinetic_energy": "O 99%"}, {"frequency_cm-1": 314, "symmetry": "A2g", "relative_intensity": null, "raman_active": false, "kinetic_energy": "O 87%"}, {"frequency_cm-1": 320, "symmetry": "Eu (⊥ c)", "relative_intensity": 0, "raman_active": false, "kinetic_energy": "O 42%, Te 30%, Ga 27%"}, {"frequency_cm-1": 327, "symmetry": "Eg", "relative_intensity": null, "raman_active": true, "kinetic_energy": "O 55%, Te 31%"}, {"frequency_cm-1": 338, "symmetry": "A1g", "relative_intensity": null, "raman_active": true, "kinetic_energy": "O 100%"}, {"frequency_cm-1": 397, "symmetry": "Eu (⊥ c)", "relative_intensity": 62, "raman_active": false, "kinetic_energy": "O 87%", "motion": "stretches Ga–O"}, {"frequency_cm-1": 410, "symmetry": "Eg", "relative_intensity": null, "raman_active": true, "kinetic_energy": "O 91%", "motion": "stretches Ga–O"}, {"frequency_cm-1": 474, "symmetry": "A2u (∥ c)", "relative_intensity": 55, "raman_active": false, "kinetic_energy": "O 72%", "motion": "stretches Ga–O"}, {"frequency_cm-1": 496, "symmetry": "Eu (⊥ c)", "relative_intensity": 100, "raman_active": false, "kinetic_energy": "O 88%", "motion": "stretches Ga–O"}, {"frequency_cm-1": 505, "symmetry": "Eg", "relative_intensity": null, "raman_active": true, "kinetic_energy": "O 89%", "motion": "stretches Ga–O"}, {"frequency_cm-1": 539, "symmetry": "A2g", "relative_intensity": null, "raman_active": false, "kinetic_energy": "O 92%", "motion": "stretches Ga–O"}, {"frequency_cm-1": 569, "symmetry": "Eu (⊥ c)", "relative_intensity": 5, "raman_active": false, "kinetic_energy": "O 100%", "motion": "stretches Te–O"}, {"frequency_cm-1": 585, "symmetry": "Eg", "relative_intensity": null, "raman_active": true, "kinetic_energy": "O 100%", "motion": "stretches Te–O"}, {"frequency_cm-1": 601, "symmetry": "A1g", "relative_intensity": null, "raman_active": true, "kinetic_energy": "O 100%", "motion": "stretches Ga–O"}, {"frequency_cm-1": 604, "symmetry": "A1u", "relative_intensity": null, "raman_active": false, "kinetic_energy": "O 99%", "motion": "stretches Ga–O"}, {"frequency_cm-1": 629, "symmetry": "A2u (∥ c)", "relative_intensity": 39, "raman_active": false, "kinetic_energy": "O 88%", "motion": "stretches Te–O"}, {"frequency_cm-1": 663, "symmetry": "Eu (⊥ c)", "relative_intensity": 26, "raman_active": false, "kinetic_energy": "O 96%", "motion": "stretches Te–O"}, {"frequency_cm-1": 674, "symmetry": "Eg", "relative_intensity": null, "raman_active": true, "kinetic_energy": "O 96%", "motion": "stretches Te–O"}, {"frequency_cm-1": 717, "symmetry": "A1u", "relative_intensity": null, "raman_active": false, "kinetic_energy": "O 99%", "motion": "stretches Te–O"}, {"frequency_cm-1": 718, "symmetry": "A1g", "relative_intensity": null, "raman_active": true, "kinetic_energy": "O 100%", "motion": "stretches Te–O"}, {"frequency_cm-1": 739, "symmetry": "A2g", "relative_intensity": null, "raman_active": false, "kinetic_energy": "O 82%", "motion": "stretches Te–O"}]}, "ground_state": {"method": "r²SCAN", "program": "dft", "energy_above_hull_meV_per_atom": 0, "magnetic_order": "none"}, "notes_on_the_results": {"notes": ["The Born charges, as means over directions and each element's atoms, are 4.44 for La, 3.14 for Ga, 5.01 for Te and −2.10 for O. A line's dipole needn't follow from the mean Born charges, since their principal values run from 2.34 to 3.54 for Ga and from −2.88 to −1.27 for O."]}, "run_times": {"this_property": ["r²SCAN DFPT Γ-point phonons, permittivity and Born charges with their ground state (18 atoms, 48 k-points, further k-points of its own for the field's response): 35 s on 16 vCPUs (Intel Xeon)."]}}